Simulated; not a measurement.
{"subject": "A step of wet etching: the Si–C bond of SiF₃–CH₂Si(OH)₃, attacked in water by F⁻, with 3 further water molecules", "context": "The cluster is a free molecule that stands for one site of SiC or SiCO, with no lattice to hold it. The etchant is met in ammonium fluoride and buffered HF. Clusters and etchants are crossed systematically, so this needn't be a workable etch, and one step's rate isn't a film's etch rate.", "cluster_smiles": "O[Si](O)(O)[CH2:2][Si:1](F)(F)F", "etchant_smiles": "[F-:3]", "numbered_atoms": "1 is the centre, 2 leaves it, and 3 or an atom like it attacks. Protons on N, O, S and halogens are free to move, so the names are of the starting forms.", "total_charge": -1, "method": {"search": "A learned potential (OrbMol-v2), with a correction for the solvent that we fitted to DFT, searched at random for the complexes, intermediates and saddles, with protons passing directly or by way of the other molecules. It kept only paths on which the named etchant breaks the named bond, though a water may bind the centre too, and which leave the cluster's other bonds whole. So an attack by another of the molecules, on another bond or on a capping group may be faster. Most of that search ran on a quicker network that we taught to copy the potential, which then refined the lowest. All structures are closed shells, so no path by way of radicals, or of the solid's own electrons and holes, was searched.", "structures_and_vibrations": "B3LYP-D4 in PySCF, in a C-PCM continuum of water with SMD's radii (but at least 2 Å for metals), then converged the lowest candidates, followed each saddle downhill to both its ends by relaxations in short steps, and gave the vibrations, by differences of its forces. Its basis is def2-SVP on H to F, and def2-TZVP on heavier atoms without the main groups' f functions, with diffuse functions on N, chalcogens and halogens. Every structure, vibration and energy here is from DFT or beyond. ", "energies": "Final energies are single points by PySCF, in the def2-TZVPD basis with density fitting, in SMD's continuum of water at 25 °C, with SMD18's radii for Br and I and at least 2 Å for each metal. Elements past Kr have def2's scalar-relativistic core potentials, and there is no other relativity, no spin–orbit coupling and no counterpoise correction. The second continuum is C-PCM, with 1.2 times the van der Waals radii (1.32 Å for H, and at least 2.4 Å for metals) and no surface tensions. The values in a vacuum are on the same structures. There most ions with two or more negative charges don't bind their last electrons, which only the basis holds in. CCSD(T) is a composite estimate of its basis limit in a vacuum, with ωB97M-V's solvation energy added: Hartree–Fock in quadruple zeta, MP2's correlation extrapolated from triple and quadruple zeta (both by PySCF), and Psi4's DLPNO-CCSD(T) less its local MP2 in triple zeta, with its normal cut-offs, but for a tight one on pairs and looser ones on triples. The bases are jun-cc-pV(n+d)Z for H, B to F and Al to Cl, cc-pwCVnZ for the d block, and aug-cc-pwCVnZ less its highest diffuse shell for the heavier p block, with core potentials from Cu on. The d block's outer cores and the heavier p block's d shells are correlated, and other cores are frozen. On 14 small reactions of ours, the local approximation was 0.014 eV (0.6% of their mean size) from canonical CCSD(T) on average, and at most 0.04 eV (3%), and bound every complex a little too weakly.", "charges_and_bond_orders": "Charges, Wiberg's bond orders (both in intrinsic atomic orbitals) and frontier levels are ωB97M-V's in SMD. Atoms are numbered by their lines in that point's own structure, and angles are in degrees.", "free_energies": "A free energy adds to each method's energy the zero-point and thermal terms of a rigid rotor and harmonic oscillator, with Grimme's free-rotor entropy for soft modes, at 1 mol/L. Each state is the lowest arrangement that was found for it, with no symmetry number or entropy of conformers, so values are for one bond. Changes of conformer and of hydrogen bonds, the moves of protons away from an intermediate's centre or within the reactants' and products' complexes, and a metal's uptake of water are all taken to be fast.", "barriers_and_rates": "The barrier is the largest rise in free energy along the path, from the separate reactants, their complex, or any intermediate that is reached before that rise's top. B3LYP-D4, with estimated thermal terms, judges which minima off the path are so reached. But where such a minimum seemed deep enough to raise the barrier, and its way in lay within about 30 kJ/mol of that top, ωB97M-V at 25 °C settles it for all methods. Every method's barrier is along the path that is lowest by ωB97M-V, which needn't be its own lowest. Rates are Eyring's, with no tunnelling or recrossing. The continuum is that of pure water at 25 °C at every temperature, which is a rough stand-in for a hot or concentrated bath, and its own entropy is counted in the energy. Bringing molecules together costs a gas's entropy here, so a barrier from the separate reactants probably grows too fast with temperature, by roughly 15 kJ/mol in 100 K, and these rates give no reliable activation energy."}, "known_errors": "These calculations missed their check against measurements, in every method. On 31 measured rates of molecules in water, ωB97M-V's barriers are 13 kJ/mol (17%) off on average, which is over a hundredfold in rate. It orders 49 of 53 clearly different pairs of molecules' rates rightly, but its differences are about as far off as the measured ones are large. Against 19 etch rates of Si, Ge and their compounds, each taken as one site's barrier, it's 27 kJ/mol (30%) off, and orders only 16 of 21 clear pairs rightly, so it doesn't predict selectivities. Its 22 activation energies are 30 kJ/mol (51%) too low on average. No molecule tested an oxidation, fluoride's attack on Si, or any bond of Si or Ge but Si–O, and nothing tested HfO₂, ZrO₂, a low-k film or any III–V compound but AlN. In our own tests, three new searches in place of the one, with an earlier and less thorough way of following them up, moved 102 barriers by 4 kJ/mol (6%) on average, 13 of them by over 10, and by at most 26. Converging and vibrating the structures again in a triple-zeta basis on every atom moved 21 smaller cases' barriers by 1.2 kJ/mol (1.4%) on average, and by at most 4. The forces leave out the grid's response. Adding it, on a finer grid, moved 34 structures' free energies by 0.3 kJ/mol on average (0.4% of a typical barrier), and by at most 3.", "separate_reactants": {"about": "The zero of every level is the cluster alone at 1 mol/L, and the etchant together with its waters at 1 mol/L, each in the continuum.", "cluster": {"centre": "Si6", "centre's_charge": 2.04, "centre's_neighbours": [{"atoms": "Si6–C5", "group": "CH₂(Si), which leaves", "length_ang": 1.814, "bond_order": 0.82, "charge": -1.23}, {"atoms": "Si6–F7", "group": "F", "length_ang": 1.598, "bond_order": 0.65, "charge": -0.57, "hydrogen_bonds_accepted": 0, "angle_from_the_leaving_atom": 113}, {"atoms": "Si6–F8", "group": "F", "length_ang": 1.598, "bond_order": 0.66, "charge": -0.57, "hydrogen_bonds_accepted": 0, "angle_from_the_leaving_atom": 113}, {"atoms": "Si6–F9", "group": "F", "length_ang": 1.597, "bond_order": 0.66, "charge": -0.57, "hydrogen_bonds_accepted": 0, "angle_from_the_leaving_atom": 114}], "highest_filled_eV": -11.452, "lowest_empty_eV": 0.594}, "etchant_with_its_waters": {"molecules": "F⁻ + 3 H₂O", "highest_filled_eV": -11.043, "imaginary_modes_counted_as_real_per_cm": ["44i"]}}, "mechanism": "associative: the centre takes a new group, and the bond breaks afterwards", "lowest_path_found": [{"point": "the reactants' complex", "molecules": "Si₂CH₅O₃F₃ + F⁻ + 3 H₂O", "free_energy_at_25_C_kJ_per_mol": {"ωB97M-V": 15.6, "PBE0-D3(BJ)": 10.5, "r²SCAN-D4": 4.9, "LC-ωPBE-D3(BJ)": 21.0, "ωB97M-V in C-PCM": 10.2}, "energy_without_thermal_terms_by_ωB97M-V_kJ_per_mol": -59.4, "centre": "Si6", "centre's_charge": 2.03, "centre's_neighbours": [{"atoms": "Si6–C5", "group": "CH₂(Si), which leaves", "length_ang": 1.808, "bond_order": 0.84, "charge": -1.23}, {"atoms": "Si6–F7", "group": "F", "length_ang": 1.598, "bond_order": 0.66, "charge": -0.57, "hydrogen_bonds_accepted": 0, "angle_from_the_leaving_atom": 114}, {"atoms": "Si6–F8", "group": "F", "length_ang": 1.602, "bond_order": 0.64, "charge": -0.57, "hydrogen_bonds_accepted": 0, "angle_from_the_leaving_atom": 113}, {"atoms": "Si6–F9", "group": "F", "length_ang": 1.597, "bond_order": 0.65, "charge": -0.57, "hydrogen_bonds_accepted": 0, "angle_from_the_leaving_atom": 114}], "imaginary_modes_counted_as_real_per_cm": ["8i"]}, {"point": "saddle 1", "what": "Between the two ends of its descents, Si6–O12 forms and H21 moves from O12 to F10.", "unstable_mode_per_cm": "45i", "that_mode_mostly_changes": ["Si6–O12"], "free_energy_at_25_C_kJ_per_mol": {"ωB97M-V": 36.3, "PBE0-D3(BJ)": 35.5, "r²SCAN-D4": 31.7, "LC-ωPBE-D3(BJ)": 39.3, "ωB97M-V in C-PCM": 33.4}, "energy_without_thermal_terms_by_ωB97M-V_kJ_per_mol": -26.0, "centre": "Si6", "centre's_charge": 2.01, "centre's_neighbours": [{"atoms": "Si6–C5", "group": "CH₂(Si), which leaves", "length_ang": 1.815, "bond_order": 0.83, "charge": -1.22}, {"atoms": "Si6–F7", "group": "F", "length_ang": 1.597, "bond_order": 0.65, "charge": -0.57, "hydrogen_bonds_accepted": 0, "angle_from_the_leaving_atom": 116}, {"atoms": "Si6–F8", "group": "F", "length_ang": 1.598, "bond_order": 0.66, "charge": -0.57, "hydrogen_bonds_accepted": 0, "angle_from_the_leaving_atom": 114}, {"atoms": "Si6–F9", "group": "F", "length_ang": 1.604, "bond_order": 0.64, "charge": -0.57, "hydrogen_bonds_accepted": 0, "angle_from_the_leaving_atom": 111}, {"atoms": "Si6–O12", "group": "OH₂", "length_ang": 3.327, "bond_order": 0, "charge": -0.81, "hydrogen_bonds_accepted": 1, "angle_from_the_leaving_atom": 80}]}, {"point": "intermediate 1", "what": "an adduct", "molecules": "Si₂CH₆O₄F₃⁻ + HF + 2 H₂O", "free_energy_at_25_C_kJ_per_mol": {"ωB97M-V": 9.8, "PBE0-D3(BJ)": 6.6, "r²SCAN-D4": -0.3, "LC-ωPBE-D3(BJ)": 12.2, "ωB97M-V in C-PCM": 1.3}, "energy_without_thermal_terms_by_ωB97M-V_kJ_per_mol": -74.3, "centre": "Si6", "centre's_charge": 1.92, "centre's_neighbours": [{"atoms": "Si6–C5", "group": "CH₂(Si), which leaves", "length_ang": 1.875, "bond_order": 0.73, "charge": -1.2}, {"atoms": "Si6–F7", "group": "F", "length_ang": 1.727, "bond_order": 0.48, "charge": -0.66, "hydrogen_bonds_accepted": 0, "angle_from_the_leaving_atom": 93}, {"atoms": "Si6–F8", "group": "F", "length_ang": 1.741, "bond_order": 0.46, "charge": -0.64, "hydrogen_bonds_accepted": 1, "angle_from_the_leaving_atom": 93}, {"atoms": "Si6–F9", "group": "F", "length_ang": 1.649, "bond_order": 0.59, "charge": -0.6, "hydrogen_bonds_accepted": 0, "angle_from_the_leaving_atom": 117}, {"atoms": "Si6–O12", "group": "OH", "length_ang": 1.691, "bond_order": 0.68, "charge": -0.87, "hydrogen_bonds_accepted": 1, "angle_from_the_leaving_atom": 126}]}, {"point": "saddle 2", "what": "Between the two ends of its descents, Si6–F10 forms, H19 moves from O11 to O12, H21 moves from F10 to O13 and H23 moves from O13 to O11.", "unstable_mode_per_cm": "186i", "that_mode_mostly_changes": ["O13–H21", "Si6–F10", "F10–H21"], "free_energy_at_25_C_kJ_per_mol": {"ωB97M-V": 56.7, "PBE0-D3(BJ)": 63.8, "r²SCAN-D4": 49.4, "LC-ωPBE-D3(BJ)": 64.4, "ωB97M-V in C-PCM": 54.2}, "energy_without_thermal_terms_by_ωB97M-V_kJ_per_mol": -24.1, "centre": "Si6", "centre's_charge": 1.87, "centre's_neighbours": [{"atoms": "Si6–C5", "group": "CH₂(Si), which leaves", "length_ang": 1.923, "bond_order": 0.69, "charge": -1.17}, {"atoms": "Si6–F7", "group": "F", "length_ang": 1.697, "bond_order": 0.53, "charge": -0.64, "hydrogen_bonds_accepted": 0, "angle_from_the_leaving_atom": 168}, {"atoms": "Si6–F8", "group": "F", "length_ang": 1.699, "bond_order": 0.5, "charge": -0.63, "hydrogen_bonds_accepted": 1, "angle_from_the_leaving_atom": 99}, {"atoms": "Si6–F9", "group": "F", "length_ang": 1.734, "bond_order": 0.48, "charge": -0.63, "hydrogen_bonds_accepted": 1, "angle_from_the_leaving_atom": 90}, {"atoms": "Si6–F10", "group": "FH", "length_ang": 2.182, "bond_order": 0.21, "charge": -0.55, "hydrogen_bonds_accepted": 0, "angle_from_the_leaving_atom": 87}, {"atoms": "Si6–O12", "group": "OH", "length_ang": 1.745, "bond_order": 0.6, "charge": -0.89, "hydrogen_bonds_accepted": 1, "angle_from_the_leaving_atom": 93}], "other_changing_bonds": [{"atoms": "F10–H21", "length_ang": 1.114, "bond_order": 0.43}, {"atoms": "O13–H21", "length_ang": 1.239, "bond_order": 0.39}]}, {"point": "intermediate 2", "what": "an adduct", "molecules": "Si₂CH₇O₄F₄⁻ + 2 H₂O", "free_energy_at_25_C_kJ_per_mol": {"ωB97M-V": 6.4, "PBE0-D3(BJ)": 18.5, "r²SCAN-D4": 6.5, "LC-ωPBE-D3(BJ)": 16.8, "ωB97M-V in C-PCM": -0.5}, "energy_without_thermal_terms_by_ωB97M-V_kJ_per_mol": -80.0, "centre": "Si6", "centre's_charge": 1.89, "centre's_neighbours": [{"atoms": "Si6–C5", "group": "CH₂(Si), which leaves", "length_ang": 1.934, "bond_order": 0.67, "charge": -1.18}, {"atoms": "Si6–F7", "group": "F", "length_ang": 1.701, "bond_order": 0.52, "charge": -0.64, "hydrogen_bonds_accepted": 0, "angle_from_the_leaving_atom": 172}, {"atoms": "Si6–F8", "group": "F", "length_ang": 1.695, "bond_order": 0.52, "charge": -0.65, "hydrogen_bonds_accepted": 0, "angle_from_the_leaving_atom": 96}, {"atoms": "Si6–F9", "group": "F", "length_ang": 1.706, "bond_order": 0.5, "charge": -0.66, "hydrogen_bonds_accepted": 0, "angle_from_the_leaving_atom": 93}, {"atoms": "Si6–F10", "group": "F", "length_ang": 1.777, "bond_order": 0.43, "charge": -0.61, "hydrogen_bonds_accepted": 2, "angle_from_the_leaving_atom": 92}, {"atoms": "Si6–O12", "group": "OH₂", "length_ang": 1.978, "bond_order": 0.35, "charge": -0.71, "hydrogen_bonds_accepted": 0, "angle_from_the_leaving_atom": 89}]}, {"point": "saddle 3", "what": "Between the two ends of its descents, Si6–C5 breaks and H24 moves from O13 to C5.", "unstable_mode_per_cm": "1450i", "that_mode_mostly_changes": ["C5–H24", "O13–H24"], "free_energy_at_25_C_kJ_per_mol": {"ωB97M-V": 99.8, "PBE0-D3(BJ)": 100.3, "r²SCAN-D4": 83.1, "LC-ωPBE-D3(BJ)": 105.8, "ωB97M-V in C-PCM": 97.3}, "energy_without_thermal_terms_by_ωB97M-V_kJ_per_mol": 25.6, "centre": "Si6", "centre's_charge": 1.98, "centre's_neighbours": [{"atoms": "Si6–C5", "group": "CH₂(Si), which leaves", "length_ang": 2.151, "bond_order": 0.37, "charge": -1.18}, {"atoms": "Si6–F7", "group": "F", "length_ang": 1.663, "bond_order": 0.55, "charge": -0.63, "hydrogen_bonds_accepted": 0, "angle_from_the_leaving_atom": 91}, {"atoms": "Si6–F8", "group": "F", "length_ang": 1.666, "bond_order": 0.56, "charge": -0.63, "hydrogen_bonds_accepted": 0, "angle_from_the_leaving_atom": 173}, {"atoms": "Si6–F9", "group": "F", "length_ang": 1.701, "bond_order": 0.5, "charge": -0.61, "hydrogen_bonds_accepted": 1, "angle_from_the_leaving_atom": 88}, {"atoms": "Si6–F10", "group": "F", "length_ang": 1.708, "bond_order": 0.49, "charge": -0.61, "hydrogen_bonds_accepted": 1, "angle_from_the_leaving_atom": 89}, {"atoms": "Si6–O13", "group": "OH₂", "length_ang": 1.871, "bond_order": 0.41, "charge": -0.8, "hydrogen_bonds_accepted": 0, "angle_from_the_leaving_atom": 79}], "other_changing_bonds": [{"atoms": "C5–H24", "length_ang": 1.444, "bond_order": 0.35}, {"atoms": "O13–H24", "length_ang": 1.199, "bond_order": 0.41}], "other_imaginary_modes_counted_as_real_per_cm": ["9i"]}, {"point": "the products' complex", "molecules": "SiHOF₄⁻ + SiCH₆O₃ + 2 H₂O", "free_energy_at_25_C_kJ_per_mol": {"ωB97M-V": -110.1, "PBE0-D3(BJ)": -101.2, "r²SCAN-D4": -117.9, "LC-ωPBE-D3(BJ)": -96.7, "ωB97M-V in C-PCM": -122.4}, "energy_without_thermal_terms_by_ωB97M-V_kJ_per_mol": -197.9, "centre": "Si6", "centre's_charge": 2.04, "centre's_neighbours": [{"atoms": "Si6–C5", "group": "CH₃(Si), which leaves", "length_ang": 6.219, "bond_order": 0, "charge": -0.94}, {"atoms": "Si6–F7", "group": "F", "length_ang": 1.715, "bond_order": 0.49, "charge": -0.63, "hydrogen_bonds_accepted": 1}, {"atoms": "Si6–F8", "group": "F", "length_ang": 1.638, "bond_order": 0.59, "charge": -0.61, "hydrogen_bonds_accepted": 0}, {"atoms": "Si6–F9", "group": "F", "length_ang": 1.685, "bond_order": 0.52, "charge": -0.65, "hydrogen_bonds_accepted": 0}, {"atoms": "Si6–F10", "group": "F", "length_ang": 1.637, "bond_order": 0.6, "charge": -0.6, "hydrogen_bonds_accepted": 0}, {"atoms": "Si6–O13", "group": "OH", "length_ang": 1.657, "bond_order": 0.71, "charge": -0.9, "hydrogen_bonds_accepted": 1}]}], "barrier": {"at_25_C_kJ_per_mol": {"ωB97M-V": 121.5, "PBE0-D3(BJ)": 117.9, "r²SCAN-D4": 108.6, "LC-ωPBE-D3(BJ)": 118.9, "ωB97M-V in C-PCM": 125.0}, "range_over_the_methods_kJ_per_mol": 16.4, "that_range_as_percent_of_ωB97M-V's_barrier": 13, "by_ωB97M-V_it_runs": "from intermediate 3, a side well that is reached more easily than that top, to saddle 3", "its_parts_by_ωB97M-V_kJ_per_mol": {"energy_in_a_vacuum": 168.3, "the_continuum": -35.4, "zero_point_energy": -12.5, "thermal_enthalpy": -2.0, "minus_T_times_entropy": 3.1}, "the_same_rise_by_the_structures'_B3LYP-D4_kJ_per_mol": 141.8}, "rates": [{"celsius": 25, "barrier_by_ωB97M-V_kJ_per_mol": 121.5, "log10_of_the_rate_per_second_with_1_mol_per_L_of_etchant": {"ωB97M-V": -8.5, "PBE0-D3(BJ)": -7.9, "r²SCAN-D4": -6.2, "LC-ωPBE-D3(BJ)": -8.0, "ωB97M-V in C-PCM": -9.1}, "log10_of_the_dilute_rate_constant_from_the_separate_reactants_by_ωB97M-V_L_per_mol_s": -4.7}, {"celsius": 80, "barrier_by_ωB97M-V_kJ_per_mol": 121.9, "log10_of_the_rate_per_second_with_1_mol_per_L_of_etchant": {"ωB97M-V": -5.2, "PBE0-D3(BJ)": -4.6, "r²SCAN-D4": -3.3, "LC-ωPBE-D3(BJ)": -4.8, "ωB97M-V in C-PCM": -5.7}}], "another_path": {"mechanism": "associative: the centre takes a new group, and the bond breaks afterwards", "points": ["the reactants' complex", {"point": "saddle 4", "what": "Between the two ends of its descents, Si6–F10 forms.", "unstable_mode_per_cm": "27i", "that_mode_mostly_changes": ["Si6–F10"], "free_energy_at_25_C_kJ_per_mol": {"ωB97M-V": 14.8, "PBE0-D3(BJ)": 15.7, "r²SCAN-D4": 7.6, "LC-ωPBE-D3(BJ)": 21.2, "ωB97M-V in C-PCM": 11.9}, "energy_without_thermal_terms_by_ωB97M-V_kJ_per_mol": -56.7, "note": "By ωB97M-V, with the thermal terms, it lies under a neighbouring minimum, and so is no barrier from that side.", "centre": "Si6", "centre's_charge": 2.0, "centre's_neighbours": [{"atoms": "Si6–C5", "group": "CH₂(Si), which leaves", "length_ang": 1.821, "bond_order": 0.83, "charge": -1.22}, {"atoms": "Si6–F7", "group": "F", "length_ang": 1.601, "bond_order": 0.65, "charge": -0.57, "hydrogen_bonds_accepted": 0, "angle_from_the_leaving_atom": 118}, {"atoms": "Si6–F8", "group": "F", "length_ang": 1.615, "bond_order": 0.63, "charge": -0.59, "hydrogen_bonds_accepted": 0, "angle_from_the_leaving_atom": 108}, {"atoms": "Si6–F9", "group": "F", "length_ang": 1.599, "bond_order": 0.66, "charge": -0.57, "hydrogen_bonds_accepted": 0, "angle_from_the_leaving_atom": 117}, {"atoms": "Si6–F10", "group": "F", "length_ang": 2.726, "bond_order": 0.08, "charge": -0.66, "hydrogen_bonds_accepted": 3, "angle_from_the_leaving_atom": 79}]}, {"point": "intermediate 3", "what": "an adduct", "molecules": "Si₂CH₅O₃F₄⁻ + 3 H₂O", "free_energy_at_25_C_kJ_per_mol": {"ωB97M-V": -21.7, "PBE0-D3(BJ)": -17.6, "r²SCAN-D4": -25.5, "LC-ωPBE-D3(BJ)": -13.0, "ωB97M-V in C-PCM": -27.7}, "energy_without_thermal_terms_by_ωB97M-V_kJ_per_mol": -107.3, "centre": "Si6", "centre's_charge": 1.95, "centre's_neighbours": [{"atoms": "Si6–C5", "group": "CH₂(Si), which leaves", "length_ang": 1.866, "bond_order": 0.76, "charge": -1.2}, {"atoms": "Si6–F7", "group": "F", "length_ang": 1.728, "bond_order": 0.48, "charge": -0.63, "hydrogen_bonds_accepted": 1, "angle_from_the_leaving_atom": 93}, {"atoms": "Si6–F8", "group": "F", "length_ang": 1.639, "bond_order": 0.61, "charge": -0.6, "hydrogen_bonds_accepted": 0, "angle_from_the_leaving_atom": 120}, {"atoms": "Si6–F9", "group": "F", "length_ang": 1.645, "bond_order": 0.59, "charge": -0.6, "hydrogen_bonds_accepted": 0, "angle_from_the_leaving_atom": 124}, {"atoms": "Si6–F10", "group": "F", "length_ang": 1.738, "bond_order": 0.47, "charge": -0.63, "hydrogen_bonds_accepted": 1, "angle_from_the_leaving_atom": 93}]}, {"point": "saddle 5", "what": "Between the two ends of its descents, Si6–O13 forms, Si6–C5 breaks and H24 moves from O13 to C5.", "unstable_mode_per_cm": "1402i", "that_mode_mostly_changes": ["C5–H24", "O13–H24"], "free_energy_at_25_C_kJ_per_mol": {"ωB97M-V": 105.8, "PBE0-D3(BJ)": 105.9, "r²SCAN-D4": 89.9, "LC-ωPBE-D3(BJ)": 111.8, "ωB97M-V in C-PCM": 101.8}, "energy_without_thermal_terms_by_ωB97M-V_kJ_per_mol": 29.3, "centre": "Si6", "centre's_charge": 1.98, "centre's_neighbours": [{"atoms": "Si6–C5", "group": "CH₂(Si), which leaves", "length_ang": 2.14, "bond_order": 0.38, "charge": -1.18}, {"atoms": "Si6–F7", "group": "F", "length_ang": 1.712, "bond_order": 0.49, "charge": -0.62, "hydrogen_bonds_accepted": 1, "angle_from_the_leaving_atom": 88}, {"atoms": "Si6–F8", "group": "F", "length_ang": 1.668, "bond_order": 0.55, "charge": -0.63, "hydrogen_bonds_accepted": 0, "angle_from_the_leaving_atom": 172}, {"atoms": "Si6–F9", "group": "F", "length_ang": 1.663, "bond_order": 0.55, "charge": -0.63, "hydrogen_bonds_accepted": 0, "angle_from_the_leaving_atom": 92}, {"atoms": "Si6–F10", "group": "F", "length_ang": 1.678, "bond_order": 0.52, "charge": -0.64, "hydrogen_bonds_accepted": 0, "angle_from_the_leaving_atom": 89}, {"atoms": "Si6–O13", "group": "OH₂", "length_ang": 1.906, "bond_order": 0.38, "charge": -0.77, "hydrogen_bonds_accepted": 1, "angle_from_the_leaving_atom": 78}], "other_changing_bonds": [{"atoms": "C5–H24", "length_ang": 1.454, "bond_order": 0.34}, {"atoms": "O13–H24", "length_ang": 1.188, "bond_order": 0.42}]}, "the products' complex"], "barrier_at_25_C_kJ_per_mol": {"ωB97M-V": 127.5, "PBE0-D3(BJ)": 123.5, "r²SCAN-D4": 115.4, "LC-ωPBE-D3(BJ)": 124.9, "ωB97M-V in C-PCM": 129.5}}, "net_reaction": {"about": "That bond's reaction with the neutral reagent, between separate molecules in the continuum with no explicit water, each at 1 mol/L but for water, which is pure. Against eight measured equilibria, ωB97M-V's net reactions are 28 kJ/mol (109%) too favourable for the four in which HF replaces a borate's OH, and 6 (47%) off on average for the rest. Against the NBS tables (Wagman et al., J. Phys. Chem. Ref. Data 11, Suppl. 2, 1982), ωB97M-V in SMD hydrates a lone HF 14 kJ/mol (43%) too weakly, and a water 4 kJ/mol (16%) too strongly, which by itself makes the side with HF too high.", "smiles": "F + O[Si](O)(O)C[Si](F)(F)F >> C[Si](O)(O)O + F[Si](F)(F)F", "free_energy_at_25_C_kJ_per_mol": {"ωB97M-V": -95.5, "PBE0-D3(BJ)": -89.4, "r²SCAN-D4": -102.6, "LC-ωPBE-D3(BJ)": -86.9, "CCSD(T)": -101.4, "ωB97M-V in C-PCM": -99.5}, "energy_without_thermal_terms_by_ωB97M-V_kJ_per_mol": -86.3}, "other_saddles_or_held_points": {"about": "These are the structures' own B3LYP-D4 energies, with no thermal terms, above the reactants' complex. None is on the paths above.", "list": [{"between": ["intermediate 1", "an adduct"], "is_a_saddle": true, "energy_kJ_per_mol": 49.7, "changing_bonds_ang": ["Si–F 2.30", "F–H 1.11", "O–H 1.25"]}, {"between": ["intermediate 2", "an adduct"], "is_a_saddle": true, "energy_kJ_per_mol": 60.5, "changing_bonds_ang": ["Si–F 2.68"]}, {"between": ["the products' complex", "an adduct"], "is_a_saddle": true, "energy_kJ_per_mol": 132.8, "changing_bonds_ang": ["C–Si 2.45", "C–H 1.55", "O–H 1.15", "O–H 1.03", "O–H 1.54"]}]}, "starts_in_the_search": 8581, "doubts": ["Some of these results are doubtful; see the notes after them."], "series": ["SiF₃ bound to a bridging C, in which what changes is the group that leaves", "SiF₃–CH₂Si(OH)₃ with each etchant"], "structures_ang": {"the separate cluster": ["O 1.701 0.950 0.247", "Si 0.102 0.918 0.600", "O -0.606 2.399 0.571", "O -0.046 0.372 2.138", "C -0.669 -0.225 -0.651", "Si 0.115 -1.838 -0.925", "F 0.416 -2.635 0.427", "F -0.776 -2.829 -1.806", "F 1.514 -1.746 -1.689", "H 2.300 1.510 0.765", "H -0.716 2.857 -0.277", "H -0.913 0.385 2.571", "H -0.707 0.291 -1.627", "H -1.715 -0.408 -0.345"], "the reactants' complex": ["O 0.093 1.730 -1.424", "Si -0.621 2.084 0.003", "O -1.062 3.672 0.008", "O 0.346 1.771 1.274", "C -2.257 1.187 0.167", "Si -2.244 -0.621 0.181", "F -3.690 -1.275 0.374", "F -1.685 -1.263 -1.177", "F -1.347 -1.249 1.343", "F 2.246 0.125 1.177", "O 1.674 -2.399 1.365", "O 1.013 -2.678 -1.289", "O 2.046 -0.071 -1.426", "H 0.815 1.035 -1.468", "H -0.363 4.338 -0.080", "H 1.107 1.101 1.234", "H -2.743 1.515 1.104", "H -2.913 1.503 -0.664", "H 2.491 -2.868 1.590", "H 1.921 -1.431 1.348", "H 0.052 -2.561 -1.347", "H 1.212 -2.665 -0.319", "H 1.675 -0.978 -1.522", "H 2.233 -0.003 -0.452"], "saddle 1": ["O -1.064 1.499 1.688", "Si -1.301 0.001 1.149", "O -2.941 -0.138 1.038", "O -0.704 -1.162 2.174", "C -0.482 -0.370 -0.489", "Si 1.240 -0.941 -0.502", "F 2.204 -0.277 0.584", "F 1.982 -0.774 -1.907", "F 1.338 -2.515 -0.203", "F 0.929 2.824 1.242", "O 0.193 1.780 -3.345", "O 1.707 2.293 -1.127", "O -0.884 -3.875 1.431", "H -0.198 2.048 1.501", "H -3.311 -1.005 0.816", "H -0.916 -1.101 3.119", "H -1.067 -1.162 -0.992", "H -0.558 0.529 -1.122", "H 0.028 2.646 -3.745", "H 0.732 1.975 -2.541", "H 1.426 2.503 -0.185", "H 2.655 2.105 -1.090", "H -0.168 -3.943 0.781", "H -0.839 -2.940 1.724"], "intermediate 1": ["O -1.985 0.426 0.839", "Si -0.561 0.350 1.643", "O -0.046 -1.229 1.730", "O -0.977 0.897 3.148", "C 0.839 1.325 0.933", "Si 0.935 1.608 -0.918", "F -0.184 2.922 -0.852", "F 2.070 0.310 -1.153", "F 2.092 2.650 -1.460", "F -2.567 -1.626 -0.762", "O -0.585 -1.742 -2.035", "O -0.035 0.859 -2.083", "O 1.468 -2.240 -0.373", "H -2.222 -0.309 0.224", "H -0.658 -1.887 2.093", "H -0.260 1.113 3.762", "H 0.775 2.322 1.402", "H 1.769 0.855 1.290", "H -1.650 -1.715 -1.356", "H 0.149 -2.082 -1.448", "H -0.851 1.348 -2.266", "H -0.354 -0.775 -2.148", "H 1.859 -1.387 -0.655", "H 0.981 -1.995 0.445"], "saddle 2": ["O -3.086 -0.579 1.231", "Si -1.540 -0.474 1.813", "O -1.433 -1.812 2.779", "O -1.368 0.808 2.855", "C -0.350 -0.361 0.418", "Si -0.607 1.165 -0.723", "F -0.799 2.274 -1.993", "F -1.171 2.263 0.445", "F -2.208 0.620 -1.106", "F -0.076 -0.122 -2.403", "O 3.125 -0.052 -0.526", "O 1.076 1.613 -0.631", "O 1.765 -1.562 -2.138", "H -3.145 -0.198 0.333", "H -0.675 -1.873 3.378", "H -1.238 1.647 2.379", "H -0.457 -1.285 -0.173", "H 0.671 -0.364 0.829", "H 2.371 0.609 -0.489", "H 3.215 -0.394 0.376", "H 0.782 -0.820 -2.270", "H 1.297 2.366 -1.198", "H 2.369 -1.082 -1.477", "H 1.484 -2.386 -1.707"], "intermediate 2": ["O -1.129 1.606 -3.372", "Si -0.474 1.024 -1.969", "O -0.751 -0.616 -2.022", "O 1.141 1.368 -2.077", "C -1.236 1.583 -0.403", "Si -0.551 0.878 1.263", "F 0.023 0.047 2.632", "F 0.000 2.360 1.875", "F -2.066 1.011 2.036", "F 1.045 0.567 0.548", "O 2.623 -1.526 1.147", "O -1.072 -0.933 0.663", "O 0.352 -2.941 1.689", "H -0.977 2.537 -3.592", "H -0.321 -1.168 -2.693", "H 1.587 1.205 -1.226", "H -1.150 2.682 -0.356", "H -2.316 1.366 -0.463", "H 2.102 -0.710 0.970", "H 3.160 -1.319 1.927", "H -0.565 -1.692 1.079", "H -0.984 -1.046 -0.314", "H 0.311 -3.733 1.132", "H 1.248 -2.551 1.526"], "saddle 3": ["O -0.427 -0.664 2.541", "Si 0.828 -0.045 1.691", "O 2.157 -0.625 2.494", "O 0.837 1.593 1.812", "C 0.797 -0.578 -0.091", "Si -0.327 -0.500 -1.923", "F 0.816 -1.418 -2.710", "F -1.334 -0.321 -3.238", "F -1.178 -1.878 -1.406", "F 0.484 0.952 -2.315", "O 1.037 2.964 -0.514", "O -2.129 -2.246 1.154", "O -1.435 0.477 -0.775", "H -1.083 -1.232 2.057", "H 3.013 -0.228 2.271", "H 0.846 2.309 -1.218", "H 0.881 -1.673 -0.015", "H 1.745 -0.175 -0.481", "H 0.886 2.124 0.975", "H 0.359 3.649 -0.619", "H -3.043 -1.925 1.186", "H -1.857 -2.135 0.219", "H -1.420 1.438 -0.921", "H -0.454 0.140 -0.173"], "the products' complex": ["O -0.240 -0.732 1.548", "Si 1.364 -0.656 1.089", "O 1.770 0.926 1.253", "O 1.504 -1.182 -0.462", "C 2.450 -1.684 2.162", "Si -1.638 -0.443 -2.357", "F -2.522 0.817 -1.599", "F -2.308 -1.496 -1.296", "F -0.844 -1.720 -3.117", "F -2.460 -0.134 -3.738", "O -1.999 1.405 1.062", "O 0.110 2.429 -0.318", "O -0.184 0.283 -2.033", "H -0.715 -1.560 1.381", "H 1.269 1.577 0.703", "H 0.952 -0.707 -1.131", "H 2.145 -2.742 2.121", "H 2.390 -1.350 3.210", "H -2.380 1.153 0.199", "H -1.431 0.639 1.302", "H 0.152 3.376 -0.518", "H -0.698 2.288 0.237", "H -0.189 1.133 -1.534", "H 3.500 -1.617 1.836"], "saddle 4": ["O -1.072 0.177 1.608", "Si -1.703 -0.827 0.480", "O -3.339 -0.646 0.391", "O -1.549 -2.402 0.892", "C -0.865 -0.501 -1.163", "Si -0.684 1.209 -1.762", "F -1.242 2.390 -0.837", "F -1.599 1.390 -3.080", "F 0.761 1.633 -2.301", "F 0.909 1.245 0.451", "O 1.051 -3.040 1.211", "O 1.860 3.656 0.119", "O 2.428 -0.852 0.341", "H -0.264 0.675 1.274", "H -3.696 0.247 0.272", "H -0.612 -2.705 1.036", "H -1.400 -1.071 -1.941", "H 0.148 -0.930 -1.088", "H 1.287 -3.150 2.145", "H 1.561 -2.242 0.908", "H 2.010 4.016 1.005", "H 1.497 2.744 0.272", "H 2.656 -0.982 -0.591", "H 1.859 -0.032 0.358"], "intermediate 3": ["O -0.231 0.988 2.948", "Si 0.108 0.205 1.534", "O 1.088 -1.052 1.914", "O -1.266 -0.448 0.883", "C 0.875 1.468 0.416", "Si 0.969 1.119 -1.414", "F 2.320 0.055 -1.241", "F 1.878 2.076 -2.385", "F 0.174 -0.114 -2.159", "F -0.406 2.118 -1.776", "O -0.967 -2.822 -0.527", "O 1.773 -2.506 -0.273", "O -2.719 1.279 -0.595", "H -0.617 0.475 3.674", "H 1.387 -1.643 1.174", "H -1.872 0.166 0.388", "H 1.901 1.622 0.791", "H 0.322 2.408 0.575", "H -1.154 -1.977 -0.055", "H -1.339 -2.701 -1.414", "H 0.834 -2.689 -0.512", "H 2.020 -1.715 -0.791", "H -3.110 1.997 -0.076", "H -1.970 1.691 -1.078"], "saddle 5": ["O 0.110 0.822 2.228", "Si 0.108 -0.728 1.692", "O -1.397 -1.374 1.799", "O 1.027 -1.565 2.781", "C 0.796 -0.832 -0.037", "Si 0.518 -0.193 -2.060", "F 1.467 1.186 -1.703", "F 0.133 0.453 -3.549", "F 1.848 -1.049 -2.576", "F -0.528 -1.486 -2.288", "O 1.444 2.587 0.667", "O -3.193 -0.569 -0.107", "O -0.931 0.680 -1.182", "H 0.615 1.491 1.696", "H -2.085 -1.091 1.143", "H 1.049 -2.531 2.708", "H 0.782 -1.916 -0.230", "H 1.839 -0.505 0.097", "H 2.356 2.737 0.961", "H 1.528 2.127 -0.194", "H -2.555 -0.037 -0.629", "H -3.838 0.071 0.231", "H -0.818 1.638 -1.059", "H -0.277 0.084 -0.389"]}, "notes_on_the_results": {"doubts": ["For saddle 4: the surface is so flat that the vibrations don't confirm it as a saddle."]}, "run_times": ["search by a learned potential (OrbMol-v2) plus a model of solvation (24 atoms): 908 s on 32 vCPUs (AMD EPYC).", "convergence of saddles, with the descents to their ends, by B3LYP-D4 in C-PCM water, in PySCF, 8 runs (24 atoms): 469 to 1,672 s each on 8 vCPUs (AMD EPYC, Intel Xeon).", "relaxation of the lowest candidates by B3LYP-D4 in C-PCM water, in PySCF, 5 runs (24 atoms): 334 to 692 s each on 8 vCPUs (AMD EPYC, Intel Xeon).", "vibrations by B3LYP-D4 in C-PCM water, in PySCF, 11 runs (14 to 24 atoms): 194 to 991 s each on 16 vCPUs (AMD EPYC, Intel Xeon).", "def2-TZVPD single points in PySCF, in four functionals in SMD water, and in ωB97M-V also in C-PCM and a vacuum, 17 runs (2 to 24 atoms): 11 to 1,297 s each on 4 vCPUs (AMD EPYC, Intel Xeon).", "search by a learned potential (OrbMol-v2) plus a model of solvation, 3 runs (10 to 14 atoms): 84 to 170 s each on 16 vCPUs (AMD EPYC, Intel Xeon).", "relaxation of the lowest candidates by B3LYP-D4 in C-PCM water, in PySCF, 5 runs (2 to 14 atoms): 12 to 234 s each on 4 vCPUs (AMD EPYC, Intel Xeon).", "vibrations by B3LYP-D4 in C-PCM water, in PySCF, 4 runs (2 to 11 atoms): 7 to 157 s each on 4 vCPUs (AMD EPYC, Intel Xeon).", "search by a learned potential (OrbMol-v2) plus a model of solvation, 2 runs (2 to 5 atoms): 11 to 22 s each on 4 vCPUs (AMD EPYC, Intel Xeon)."]}